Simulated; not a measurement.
{"formula": "Zr4InC2P", "space_group": "P-6m2", "property": "relaxed structure and formation energy", "method": {"name": "r²SCAN", "program": "dft", "known_error": "On alloys and other crystals with few anions or none in our tests, it missed measured formation enthalpies by 0.05 eV per atom and volumes by 1.5% on average. Its competing phases and elements may have used any of our builds. Put on one zero, their energies agreed within 0.13 meV per atom in nine of ten, but about one magnetic run in fifty ended in another state."}, "notes": ["A learned potential took the relaxation's first steps, and DFT finished it. No distortion of lower symmetry was looked for, except any that an order of spins or orbitals brings, so the crystal may be unstable against one.", "The hull is built from a list of measured and predicted phases of these elements, in the same method. Most of those were relaxed by a learned potential and then loosely by DFT, which in a few left the potential's cell as it was.", "In our tests the cohesive energies of 22 transition metals missed by 0.4 eV per atom on average, and a compound carries its elements' errors in proportion.", "The states at the Fermi level are averaged over about 0.1 eV.", "A label such as Zr1 counts that element's sites, in the structure's order.", "Our list of phases has no other structure of this formula, so none was compared."], "values": {"formation_energy_eV_per_atom": -1.025, "energy_above_hull_meV_per_atom": 51, "cohesive_energy_eV_per_atom": 6.5, "band_gap_eV": 0.0, "states_at_fermi_level_per_eV_per_atom": 0.38, "unenhanced_sommerfeld_coefficient_mJ_per_K2_per_mol_of_atoms": 0.9, "density_g_per_cm3": 6.47, "volume_Å3_per_atom": 17.15, "magnetic_order": "none", "dimensions_of_bonding": 3, "is_polar": false, "nearest_neighbours_Å": {"Zr–C": 2.31, "Zr–P": 2.66, "Zr–In": 3.17}, "neighbours": {"Zr1": "3 C at 2.37 Å, 3 P at 2.66 Å and 10 Zr (3 at 3.20, 6 at 3.42 and 1 at 3.57 Å) [ZrC₃P₃ octahedron, angles 80 to 94°]", "Zr2": "3 C at 2.31 Å, 3 In at 3.17 Å and 9 Zr (3 at 3.20 and 6 at 3.42 Å)", "In": "6 Zr at 3.17 Å and 6 In at 3.42 Å [anticuboctahedron]", "C": "6 Zr (3 at 2.31 and 3 at 2.37 Å)", "P": "6 Zr at 2.66 Å"}, "lowest_mixture_of_other_formulas": [{"formula": "Zr3InC2", "space_group": "P6_3/mmc", "share_of_atoms": 0.75, "formation_energy_eV_per_atom": -0.916, "structure_is_from": "Alexandria"}, {"formula": "ZrP", "space_group": "P6_3/mmc", "share_of_atoms": 0.25, "formation_energy_eV_per_atom": -1.557, "structure_is_from": "the Materials Project"}], "energy_above_that_mixture_meV_per_atom": 51}, "structure": {"cell": {"a": 3.417, "c": 13.573}, "sites": [["Zr", "2g", 0, 0, 0.3684], ["Zr", "2h", "1/3", "2/3", 0.1828], ["In", "1a", 0, 0, 0], ["C", "2i", "2/3", "1/3", 0.2719], ["P", "1d", "1/3", "2/3", 0.5]], "relaxed_in": "r²SCAN", "before_relaxation": {"source": "a calculated one from the Open Quantum Materials Database", "space_group": "P-6m2", "cell": {"a": 3.416, "c": 13.665}, "sites": [["Zr", "2g", 0, 0, 0.3676], ["Zr", "2h", "1/3", "2/3", 0.1828], ["In", "1a", 0, 0, 0], ["C", "2i", "2/3", "1/3", 0.2713], ["P", "1d", "1/3", "2/3", 0.5]]}}, "notes_on_the_results": {"notes": ["Through its 3 C and 3 P, Zr1 shares a face with 1 Zr, edges with 9 Zr, and corners with 9 Zr (Zr–C/P–Zr 136 to 178°). Through its 3 C, Zr2 shares edges with 3 Zr, and corners with 9 Zr (Zr–C–Zr 95 to 178°). That count leaves out In.", "The formation energy is relative to ω-Zr (lower in r²SCAN than its usual form), tetragonal In, graphite and black P (measured enthalpies usually start from red P or else from white P, which lies higher).", "No lower state came from starting with parallel spins."]}, "run_times": {"relaxation_and_ground_state": ["The learned potential PET-MAD, first guess at the structure, which DFT may not use (8 atoms): 9 s on 4 vCPUs (Intel Xeon).", "r²SCAN single point, 5 runs (8 atoms): from 9 s (300 k-points, light settings) to 20 s (900 k-points) on 4 vCPUs (AMD EPYC), summing to 70 s.", "r²SCAN relaxation (8 atoms, 363 k-points, 5 steps): 15 s on 4 vCPUs (AMD EPYC).", "r²SCAN single point with band energies (8 atoms, 432 k-points, bands at 144 k-points): 27 s on 4 vCPUs (AMD EPYC).", "Together these used 8.1 vCPU-minutes."]}}